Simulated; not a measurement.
{"formula": "ZnAuF6", "space_group": "R-3", "property": "effective masses", "method": {"name": "r²SCAN without spin–orbit coupling or phonons, as the bare bands' conductivity masses, averaged over each edge's carriers at 300 K", "program": "The DFT code and BoltzTraP2 26.3.1"}, "notes": ["A carrier's mass is the harmonic mean over directions.", "The distance to the next band is the least at one k-point, among the states within 0.1 eV of the edge.", "The masses are averaged over magnetic domains.", "Spin–orbit coupling on its heavy atoms can change the masses markedly.", "The moments are held in their order, which a real crystal may have lost at 300 K. Another order, even of nearly the same energy, can halve or double a heavy mass.", "The remaining notes are on the crystal's structure and ground state.", "r²SCAN can choose the wrong magnetic order, or give one to a crystal that really has none."], "caution": "Some of these results are doubtful; see the notes after them.", "structure": {"cell": {"a": 5.042, "c": 14.088}, "sites": [["Zn", "3a", 0, 0, 0], ["Au", "3b", 0, 0, 0.5], ["F", "18f", -0.0009, 0.3504, 0.7495]], "relaxed_in": "r²SCAN", "starting_structure": "a calculated one from the Alexandria database"}, "values": {"electron_mass_mₑ": 4.1, "electron_masses_by_direction_mₑ": {"in the ab plane": 5.7, "along c": 2.6}, "electron_density_of_states_mass_mₑ": 5.5, "effective_density_of_conduction_states_at_300_K_per_cm3": 3.2e+20, "distance_to_the_next_conduction_band_of_its_spin_eV": 0.23, "hole_mass_mₑ": 3.8, "hole_masses_by_direction_mₑ": {"in the ab plane": 4.9, "along c": 2.6}, "hole_density_of_states_mass_mₑ": 3.6, "effective_density_of_valence_states_at_300_K_per_cm3": 1.7e+20, "distance_to_the_next_valence_band_of_its_spin_eV": 1.05}, "ground_state": {"method": "r²SCAN", "program": "dft", "energy_above_hull_meV_per_atom": 48, "magnetic_order": "antiferromagnetic"}, "notes_on_the_results": {"notes": ["The gap of these bands, 0.81 eV, is well under HSE06's, 2.14, so their edges may be other states than the real ones, or have other shapes.", "The magnetic cell is twice as large as the crystal's primitive cell. That folds the bands, so the next band can be the same one, brought from another wavevector.", "The remaining notes are on the crystal's structure and ground state.", "In its magnetic order, a distortion strains the crystal by up to 2.6% and shifts atoms by up to 0.10 Å, which is averaged out in the structure that is given.", "Without a U, the gap in r²SCAN of a compound with moments on an open d shell can be several times too narrow."], "on_the_method": {"known_error": "We have no test on magnets or on bands as narrow as its electrons' and holes', whose masses depend strongly on the functional, and whose real carriers often hop as small polarons."}}, "run_times": {"this_property": ["r²SCAN single point with band energies, 5 runs (16 atoms, 210 k-points, spin-polarised): from 26 s (bands at 146 k-points) to 46 s (bands at 320 k-points) on 16 vCPUs (AMD EPYC), summing to 2.9 min.", "BoltzTraP2, band interpolation and Boltzmann transport (16 atoms, 6 bands, 507 irreducible k-points): 13 s on 4 vCPUs (AMD EPYC).", "Together these used 47 vCPU-minutes."]}}